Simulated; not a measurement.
{"formula": "NiFeV4O12", "space_group": "C2", "property": "orbital make-up of the electronic states", "method": {"name": "r²SCAN+U (U = 2.4 eV on Ni, 2.5 eV on Fe and 1 eV on V), with Löwdin's projections of the states", "program": "our DFT code", "known_error": "In our tests on eleven compounds of Cr to Ni, VASP's U, which acts on other orbitals than our DFT code's, gave the d states 1 to 9 points more of the valence edge, in one made the lowest empty state another band's, and moved the d states' centre up by up to 0.4 eV and the anion's p down by up to 0.6 in the five where those were compared, while another choice of orbitals often changes a share by 10 to 60% of itself."}, "notes": ["Our DFT code projects the states on free atoms' orbitals, made orthogonal by Löwdin's method, and our own script averages over energy, so counts and shares are approximate.", "A shell's centre is the mean energy of the middle 80% of its filled states, over all its element's atoms, and its marks are the means around their 10% and 90% points. Its count includes its share of the bonds, so a formally empty shell has one too.", "What a shell has below the lowest energy that is counted, as in the 2s bands of N, O and F, is left out, so its count can be short.", "Energies are from the valence-band top, and states are counted down to −12 eV. A shell may have gaps between its marks, so its centre is a mean and needn't be a level. Weight in a distant band can pull a mark far out, and the centre too.", "The U lowers the filled states of the shell that it acts on and raises the empty ones, so these figures depend on its size.", "The shares of the highest filled and the lowest empty state are means over any states that are degenerate with them. Those within 0.3 eV can differ, since a flatter band nearby can outweigh that state.", "The rest of the states lies in shells that aren't named, such as most elements' outer s, or in no orbital, as between the atoms. Most metals' empty p shells aren't projected on, so their neighbours' counts and shares take in part of that weight.", "The remaining notes are on the crystal's structure and ground state.", "In our tests on oxides, the gap in r²SCAN with a U missed measured ones by 0.5 eV on average, and was about as often too wide as too narrow.", "r²SCAN+U can choose the wrong magnetic order, or give one to a crystal that really has none."], "caution": "The crystal's structure or ground state is in some doubt; see the notes after the results.", "values": {"filled_shells": {"Ni 3d": {"electrons_per_atom": 8.1, "centre_eV": -3.96, "lower_mark_eV": -6.5, "upper_mark_eV": -2.2}, "Fe 3d": {"electrons_per_atom": 6.1, "centre_eV": -3.58, "lower_mark_eV": -6.2, "upper_mark_eV": -0.4}, "V 3d": {"electrons_per_atom": 2.9, "centre_eV": -5.08, "lower_mark_eV": -6.3, "upper_mark_eV": -3.0}, "O 2p": {"electrons_per_atom": 4.8, "centre_eV": -4.18, "lower_mark_eV": -6.1, "upper_mark_eV": -2.2}}, "shares_within_0.3_eV_of_the_valence_band_top_percent": {"Fe 3d": 85, "O 2p": 7, "V 3d": 7, "the rest": 1}, "shares_within_0.3_eV_of_the_conduction_band_bottom_percent": {"V 3d": 73, "O 2p": 19, "Ni 3d": 3, "Fe 3d": 1, "the rest": 4}, "shares_of_the_highest_filled_state_percent": {"Fe 3d": 84, "O 2p": 9, "V 3d": 5, "the rest": 1}, "shares_of_the_lowest_empty_state_percent": {"V 3d": 77, "O 2p": 19, "the rest": 3}, "other_spins_edge_below_the_valence_band_top_eV": 1.38, "other_spins_edge_above_the_conduction_band_bottom_eV": 0.03, "top_and_bottom_have_opposite_spins": true}, "structure": {"cell": {"a": 9.927, "b": 8.966, "c": 5.78, "beta": 110.76}, "sites": [["Ni", "2a", 0, -0.0004, 0], ["Fe", "2b", 0, 0.1682, 0.5], ["V", "4c", 0.2022, 0.6761, 0.9904], ["V", "4c", 0.2038, 0.4942, 0.4945], ["O", "4c", 0.1143, 0.0039, 0.3844], ["O", "4c", 0.1168, 0.1648, 0.9008], ["O", "4c", 0.1368, 0.5935, 0.6939], ["O", "4c", 0.141, 0.5755, 0.1974], ["O", "4c", 0.1458, 0.8497, 0.9731], ["O", "4c", 0.1467, 0.3208, 0.4738]], "relaxed_in": "r²SCAN+U (U = 2.4 eV on Ni, 2.5 eV on Fe and 1 eV on V)", "starting_structure": "a calculated one from the Materials Project"}, "ground_state": {"method": "r²SCAN+U", "program": "our DFT code", "energy_above_hull_meV_per_atom": 15, "magnetic_order": "ferromagnetic", "kind_of_order_is_decided_in_this_method": false}, "notes_on_the_results": {"notes": ["The remaining notes are on the crystal's structure and ground state.", "The magnetic order is undecided, since the lowest states are too close to rank with confidence.", "The gap depends on the order: in r²SCAN+U and on the same k-points, another state, with opposed spins and no net moment, has a gap that is 0.06 eV wider.", "The electrons with a U may settle in several states, and this is the lowest that a search found in this cell."]}, "run_times": {"this_property": ["Our DFT code, r²SCAN+U single point with density of states (18 atoms, 80 k-points, 810-point k-mesh for the density of states, spin-polarised): 2.7 min on 16 vCPUs (AMD EPYC)."]}}